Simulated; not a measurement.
{"formula": "Mg3NF3", "space_group": "Pm-3m", "property": "vacancy", "of": {"defect": "F vacancy", "charge": 0}, "method": {"name": "r²SCAN supercell, relaxed in a fixed cell", "program": "dft", "known_error": "In 25 pure metals the vacancy's energy was 0.3 eV from the measured one on average and up to 1.1 eV off, and five vacancies other than O's in compounds with a gap were 0.2 to 1.1 eV too low; no alloy or metallic compound was checked, and of magnetic compounds only two oxides, whose O vacancies were 0.3 and 0.9 eV too high."}, "notes": ["It is in a supercell of 84 atoms that repeats every 10.3 Å.", "In the compound the chemical potential of F is at most its element's, and wherever it is lower, the vacancy costs less by as much.", "Only the neutral defect was calculated, though in a crystal with a gap a charged one may cost less.", "The remaining notes are on the crystal's structure and ground state.", "The gap in r²SCAN is typically 20 to 30% too narrow, by our tests."], "structure": {"cell": {"a": 4.205}, "sites": [["Mg", "3c", 0, 0.5, 0.5], ["N", "1b", 0.5, 0.5, 0.5], ["F", "3d", 0.5, 0, 0]], "relaxed_in": "r²SCAN", "starting_structure": "a measured one from the Crystallography Open Database"}, "values": {"formation_energy_with_its_atom_put_in_its_element_eV": 6.93, "the_same_with_no_atom_moved_eV": 6.95, "element_as": "F₂ molecules", "change_of_net_moment_muB": 1.0}, "ground_state": {"method": "r²SCAN", "program": "dft", "energy_above_hull_meV_per_atom": 0, "magnetic_order": "none"}, "notes_on_the_results": {"notes": ["Relaxing moves the nearest atoms: 4 Mg by 0.01 Å outwards.", "The crystal's gap in r²SCAN is 4.47 eV, and the vacancy leaves 1.0 electrons in it, about 2.5 eV above the valence band, and 1.0 empty states in it, about 4.1 eV above the valence band.", "A learned potential (PET-OMat) gave DFT its first guess, and found no other low minimum by pushing the atoms around this vacancy."]}, "run_times": {"this_property": ["The learned potential PET-OMat, relaxations of a supercell with a vacancy (83 atoms, 1 defect position): 32 s on 16 vCPUs (Intel Xeon).", "r²SCAN relaxation in a fixed cell, 3 runs (8 k-points): from 19 s (83 atoms, 5 steps) to 44 s (83 atoms, spin-polarised, 4 steps) on 16 vCPUs (AMD EPYC), summing to 88 s.", "r²SCAN single point, 4 runs (83 atoms, spin-polarised): from 18 s (8 k-points) to 61 s (3×3×3 k-mesh) on 16 vCPUs (AMD EPYC), summing to 2.2 min.", "r²SCAN single point, 2 runs (7 atoms): 5 s (96 k-points) and 8 s (324 k-points) on 4 vCPUs (AMD EPYC).", "Together these used 68 vCPU-minutes.", "Its runs, timed or not, include those on the perfect crystal, but not any shared ones behind its element's energy."]}}